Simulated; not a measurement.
{"formula": "KHC4O4Cl2", "space_group": "P1", "property": "band gap under pressure", "method": {"name": "r²SCAN, from cells of slightly less and more volume with the shape and atoms relaxed, at 0 K", "program": "dft", "known_error": "In our tests of r²SCAN on nine mostly stiff crystals without moments, the gap's dE/d ln V was on average 1.0 eV from the measured one and its dE/dP 7 meV per GPa, though a soft crystal's error per GPa can be many times that."}, "notes": ["The remaining notes are on the crystal's structure and ground state.", "The gap in r²SCAN is typically 20 to 30% too narrow, by our tests."], "caution": "Some of these results are doubtful; see the notes after them.", "structure": {"cell": {"a": 5.086, "b": 7.863, "c": 8.936, "alpha": 81.29, "beta": 84.57, "gamma": 89.57}, "sites": [["K", "1a", 0, 0, 0], ["K", "1a", 0.3991, 0.3066, 0.7583], ["H", "1a", 0.2245, 0.6564, 0.8742], ["H", "1a", 0.6985, 0.1508, 0.3627], ["C", "1a", 0.5009, 0.387, 0.1943], ["C", "1a", 0.5196, 0.7957, 0.7498], ["C", "1a", 0.5527, 0.2074, 0.1601], ["C", "1a", 0.6453, 0.5259, 0.1319], ["C", "1a", 0.756, 0.7854, 0.6394], ["C", "1a", 0.8463, 0.1087, 0.6036], ["C", "1a", 0.8855, 0.5167, 0.0202], ["C", "1a", 0.8986, 0.9252, 0.5756], ["O", "1a", 0.4034, 0.6479, 0.7989], ["O", "1a", 0.4471, 0.9336, 0.7876], ["O", "1a", 0.4712, 0.1573, 0.05], ["O", "1a", 0.6738, 0.1043, 0.2592], ["O", "1a", 0.7247, 0.2031, 0.5053], ["O", "1a", 0.9336, 0.1563, 0.7153], ["O", "1a", 0.9537, 0.3736, 0.9892], ["O", "1a", 0.9973, 0.6607, 0.9678], ["Cl", "1a", 0.1684, 0.9119, 0.4482], ["Cl", "1a", 0.2301, 0.3946, 0.3223], ["Cl", "1a", 0.5629, 0.7249, 0.1795], ["Cl", "1a", 0.8376, 0.5851, 0.5934]], "relaxed_in": "r²SCAN", "starting_structure": "a measured one from the Crystallography Open Database"}, "values": {"gap_slope_with_pressure_meV_per_GPa": -31.3, "gap_slope_with_log_volume_eV": 0.58, "least_direct_gap_slope_with_log_volume_eV": 0.58, "hydrostatic_bulk_modulus_GPa": 18.7}, "ground_state": {"method": "r²SCAN", "program": "dft", "energy_above_hull_meV_per_atom": 246, "band_gap_eV": 3.48, "magnetic_order": "none"}, "notes_on_the_results": {"notes": ["With 2% less and more volume (steps of 0.02 in ln V), and the shape and atoms relaxed, the pressure changes by +0.40 and −0.35 GPa, which is a bulk modulus of 18.7 GPa. Each 1% of volume changes a by 0.57%, b by 0.20% and c by 0.22%, and the angles too.", "The r²SCAN gap changes by −12 meV when squeezed and by +11 meV when stretched, so dE/d ln V is 0.58 eV and dE/dP is −31.3 meV per GPa.", "The gap stays direct, so the least direct gap has nearly the same slope.", "A slope of under 1 eV in the volume is within the method's error, so even its sign is unsure."]}, "run_times": {"this_property": ["r²SCAN relaxation in a fixed cell, 11 runs (24 atoms, 120 k-points): from 26 s (1 step) to 91 s (10 steps) on 16 vCPUs (AMD EPYC), summing to 12 min.", "r²SCAN single point with band energies, 3 runs (24 atoms): from 19 s (24 k-points, bands at 77 k-points) to 21 s (30 k-points, bands at 68 k-points) on 16 vCPUs (AMD EPYC), summing to 61 s.", "Together these used 3.5 vCPU-hours."]}}